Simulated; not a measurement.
{"formula": "Y4FeB14", "space_group": "P4/mnc", "property": "electric field gradients and quadrupole couplings", "method": {"name": "r²SCAN", "program": "dft", "known_error": "In our tests on 74 crystals, none a known magnet or with a U, 83 quadrupole couplings lay typically 10% from the measured ones, but small ones can be far off, and in four salts with nearly degenerate d orbitals Fe's Mössbauer splittings were mostly 1.6 to 3 times too large."}, "notes": ["The gradients are for atoms at rest. Vzz is the tensor's principal value of largest size. A coupling is the size of eQVzz/h, for the isotope's tabulated quadrupole moment Q (Stone, IAEA, INDC(NDS)-0833, 2021). A site's number counts its element's sites in the structure's order.", "The gradients are those of the magnetic state, whose order, uneven filling of the orbitals or slight distortion can give a site a gradient or an asymmetry that the structure's symmetry forbids. Where it makes a site's atoms differ, the largest is given. An NQR line leaves out the hyperfine field of that order, which would split it.", "The remaining notes are on the crystal's structure and ground state.", "r²SCAN can give a metal moments that are too large, or that the real one lacks, and can choose the wrong order."], "caution": "Some of these results are doubtful; see the notes after them.", "values": {"sites": {"Y": {"Vzz_1e21_V_per_m2": -6.11, "asymmetry": 0.34}, "Fe": {"Vzz_1e21_V_per_m2": 1.6, "asymmetry": 0.0}, "B1": {"Vzz_1e21_V_per_m2": -0.65, "asymmetry": 0.0, "Vzz_axis": "along c (towards a neighbouring B)", "isotope": "11B", "quadrupole_coupling_size_MHz": 0.641, "highest_NQR_line_MHz": 0.321}, "B2": {"Vzz_1e21_V_per_m2": 1.28, "asymmetry": 0.12, "Vzz_axis": "along c", "isotope": "11B", "quadrupole_coupling_size_MHz": 1.26, "highest_NQR_line_MHz": 0.631}, "B3": {"Vzz_1e21_V_per_m2": -0.69, "asymmetry": 0.54, "Vzz_axis": "towards a neighbouring B", "isotope": "11B", "quadrupole_coupling_size_MHz": 0.677, "highest_NQR_line_MHz": 0.355}}}, "structure": {"cell": {"a": 7.21, "c": 7.552}, "sites": [["Y", "8h", 0.1919, 0.3287, 0], ["Fe", "2a", 0, 0, 0], ["B", "4e", 0, 0, 0.3885], ["B", "8g", 0.0872, 0.5872, 0.25], ["B", "16i", 0.0381, 0.8265, 0.2307]], "relaxed_in": "r²SCAN", "starting_structure": "a guess, made by putting other elements into another crystal's structure, and relaxing or resizing it with learned potentials"}, "ground_state": {"method": "r²SCAN", "program": "dft", "energy_above_hull_meV_per_atom": 0, "magnetic_order": "antiferromagnetic", "kind_of_order_is_decided_in_this_method": false}, "notes_on_the_results": {"notes": ["By Löwdin's projections, B1's p orbital along the axis of Vzz holds 0.89 electrons, and the two across it 0.82 each on average; B2's p orbital along the axis of Vzz holds 0.80 electrons, and the two across it 0.89 each on average; B3's p orbital along the axis of Vzz holds 0.88 electrons, and the two across it 0.83 each on average. These counts move charge from anions to cations, so they compare only between sites with like neighbours, and to about 0.03 electron. In our tests an imbalance of under 0.2 electron followed the gradient poorly.", "At Y and Fe, a coarser mesh of k-points may change the gradient by up to a quarter, or by 0.04 × 10²¹ V/m² where it is small.", "The remaining notes are on the crystal's structure and ground state.", "The magnetic order is undecided, since the lowest states are too close to rank with confidence."]}, "run_times": {"this_property": ["r²SCAN single point with electric field gradients, 2 runs (76 atoms, spin-polarised): 88 s (64 k-points) and 3.0 min (128 k-points) on 16 vCPUs (AMD EPYC).", "r²SCAN single point (76 atoms, 128 k-points, spin-polarised): 2.8 min on 16 vCPUs (AMD EPYC).", "Together these used 1.9 vCPU-hours."]}}